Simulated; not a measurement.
{"formula": "Na2Li2ZrSe4", "space_group": "C2/m", "property": "spin–orbit splittings at the band edges", "method": {"name": "r²SCAN with spin–orbit coupling", "program": "dft", "known_error": "In our tests on 11 semiconductors with no atom heavier than tellurium, r²SCAN's split-off energies were typically 5% under the measured ones (in Carrier and Wei, arXiv:cond-mat/0403409), while its gaps are usually too narrow, and its spin splittings have had only one test against measurement (Sakano et al., arXiv:1205.3005)."}, "notes": ["The bands, and so the gap, were made self-consistent with spin–orbit coupling, with no atom moved.", "The crystal has an inversion, which with time reversal keeps every level twofold, so no band's spins are split.", "The remaining notes are on the crystal's structure and ground state.", "The gap in r²SCAN is typically 20 to 30% too narrow, by our tests."], "values": {"r²SCAN_gap_without_the_coupling_eV": 1.2, "r²SCAN_gap_with_the_coupling_eV": 1.11, "valence_top_at": "Γ", "conduction_bottom_at": "Γ", "valence_spin_splitting_meV": 0, "valence_spin_splitting_coefficient_α_eV_Å": 0, "conduction_spin_splitting_meV": 0, "conduction_spin_splitting_coefficient_α_eV_Å": 0}, "structure": {"cell": {"a": 14.972, "b": 3.97, "c": 7.595, "beta": 117.06}, "sites": [["Na", "4i", 0.1509, 0, 0.5373], ["Li", "4i", 0.3208, 0, 0.0236], ["Zr", "2a", 0, 0, 0], ["Se", "4i", 0.2048, 0, 0.1921], ["Se", "4i", 0.4985, 0, 0.7517]], "relaxed_in": "r²SCAN", "starting_structure": "a calculated one from the Alexandria database"}, "ground_state": {"method": "r²SCAN", "program": "dft", "energy_above_hull_meV_per_atom": 56, "magnetic_order": "none"}, "notes_on_the_results": {"notes": ["Without the coupling, neither edge is a threefold level that lies clear of the other bands, so no split-off energy is given."]}, "run_times": {"this_property": ["r²SCAN+SOC single point with band energies (9 atoms, 48 k-points, with a search for the band edges over many further k-points): 19 s on 16 vCPUs (Intel Xeon)."]}}